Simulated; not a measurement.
{"formula": "AgCuAsO4", "space_group": "I-4", "property": "band gap and magnetic moments under pressure", "method": {"name": "r²SCAN, from cells of slightly less and more volume with the shape and atoms relaxed, at 0 K", "program": "dft", "known_error": "In our tests of r²SCAN on nine mostly stiff crystals without moments, the gap's dE/d ln V was on average 1.0 eV from the measured one and its dE/dP 7 meV per GPa, though a soft crystal's error per GPa can be many times that, and those tests say nothing of a magnet's slopes."}, "notes": ["The remaining notes are on the crystal's structure and ground state.", "r²SCAN binds monovalent Cu in oxides too weakly against divalent Cu and the metal, by about 0.1 eV for each Cu atom in our test against measurement. So it makes Cu₂O unstable against CuO and Cu, though the real one is stable.", "r²SCAN can choose the wrong magnetic order, or give one to a crystal that really has none."], "caution": "The crystal's structure or ground state is in some doubt; see the notes after the results.", "values": {"gap_slope_with_pressure_meV_per_GPa": 31.9, "gap_slope_with_log_volume_eV": -1.54, "least_direct_gap_slope_with_log_volume_eV": -1.68, "log_moment_slope_with_log_volume": 0.21, "hydrostatic_bulk_modulus_GPa": 48.3}, "structure": {"cell": {"a": 5.667, "c": 5.89}, "sites": [["Ag", "2a", 0, 0, 0], ["Cu", "2b", 0, 0, 0.5], ["As", "2c", 0, 0.5, 0.25], ["O", "8g", 0.1448, 0.2978, 0.4112]], "relaxed_in": "r²SCAN", "starting_structure": "a calculated one from the Alexandria database"}, "ground_state": {"method": "r²SCAN", "program": "dft", "energy_above_hull_meV_per_atom": 38, "band_gap_eV": 0.87, "magnetic_order": "antiferromagnetic"}, "notes_on_the_results": {"notes": ["With 2% less and more volume (steps of 0.02 in ln V), and the shape and atoms relaxed, in the same magnetic order, the pressure changes by +1.03 and −0.90 GPa, which is a bulk modulus of 48.3 GPa. Each 1% of volume changes a by −0.01% and c by 1.03%.", "The r²SCAN gap changes by +30 meV when squeezed and by −31 meV when stretched, so dE/d ln V is −1.54 eV and dE/dP is 31.9 meV per GPa.", "The least direct gap changes by +35 meV when squeezed and by −33 meV when stretched, so its dE/d ln V is −1.68 eV and its dE/dP is 34.8 meV per GPa.", "The integral of the spin density's size, which is 0.14 μB per atom, changes by −0.41% when squeezed and by +0.42% when stretched, so d ln m/d ln V is 0.21.", "The remaining notes are on the crystal's structure and ground state.", "Without a U, the gap in r²SCAN of a compound with moments on an open d shell can be several times too narrow."]}, "run_times": {"this_property": ["r²SCAN relaxation in a fixed cell, 7 runs (14 atoms, 240 k-points, spin-polarised): from 20 s (3 steps) to 48 s (6 steps) on 16 vCPUs (AMD EPYC), summing to 4.4 min.", "r²SCAN single point with band energies, 3 runs (14 atoms, 240 k-points, bands at 55 k-points, spin-polarised): 22 to 32 s each on 16 vCPUs (AMD EPYC), summing to 81 s.", "Together these used 93 vCPU-minutes."]}}